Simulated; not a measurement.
{"formula": "Y2CoRhGa4", "space_group": "Amm2", "property": "relaxed structure and formation energy", "method": {"name": "r²SCAN", "program": "dft", "known_error": "On magnetic metals in our tests, it missed measured formation enthalpies by 0.08 eV per atom and volumes by 2% on average. Its competing phases and elements may have used any of our builds. Put on one zero, their energies agreed within 0.13 meV per atom in nine of ten, but about one magnetic run in fifty ended in another state."}, "notes": ["A learned potential took the relaxation's first steps, and DFT finished it. No distortion of lower symmetry was looked for, except any that an order of spins or orbitals brings, so the crystal may be unstable against one.", "The hull is built from a list of measured and predicted phases of these elements, in the same method. Most of those were relaxed by a learned potential and then loosely by DFT, which in a few left the potential's cell as it was.", "In our tests the cohesive energies of 22 transition metals missed by 0.4 eV per atom on average, and a compound carries its elements' errors in proportion.", "The states at the Fermi level are averaged over about 0.1 eV.", "A label such as Y1 counts that element's sites, in the structure's order.", "The formation energy is relative to hcp Y (ferromagnetic in r²SCAN, unlike the real metal; the moments lower that metal by about 40 meV per Y atom), ferromagnetic fcc Co (lower in r²SCAN than its usual form), fcc Rh and α-Ga.", "Our list of phases has no other structure of this formula, so none was compared.", "r²SCAN puts the magnetic metals Cr, Fe and Co too low in energy beside many of their compounds, so one that has been made can seem unstable, most of all where that element is among its competing phases. In our tests, the formation energies of CoSb, Co₂P, Zr₂Co, HfCo₂, FeGe, FeSi and Cr₃Si lay about 0.1 to 0.2 eV per atom above measured ones, but those of Pt's alloys with Cr or Fe (CrPt₃, FePt, FePt₃ and Fe₃Pt) lay about as far below.", "A non-collinear magnetic order, of which none was calculated, may be lower.", "r²SCAN can give a metal moments that are too large, or that the real one lacks, and can choose the wrong order."], "structure": {"cell": {"a": 6.669, "b": 4.205, "c": 10.098}, "sites": [["Y", "2a", 0, 0, 0], ["Y", "2b", 0.5, 0, 0.1524], ["Co", "2a", 0, 0, 0.2873], ["Rh", "2b", 0.5, 0, 0.8711], ["Ga", "4c", 0.1887, 0, 0.7173], ["Ga", "4c", 0.2993, 0, 0.4333]], "relaxed_in": "r²SCAN", "before_relaxation": {"source": "a calculated one from the Open Quantum Materials Database", "space_group": "Amm2", "cell": {"a": 6.762, "b": 4.211, "c": 10.047}, "sites": [["Y", "2a", 0, 0, 0], ["Y", "2b", 0.5, 0, 0.1511], ["Co", "2a", 0, 0, 0.2817], ["Rh", "2b", 0.5, 0, 0.8678], ["Ga", "4c", 0.1883, 0, 0.7149], ["Ga", "4c", 0.2971, 0, 0.4322]]}}, "values": {"formation_energy_eV_per_atom": -0.674, "energy_above_hull_meV_per_atom": 54, "cohesive_energy_eV_per_atom": 4.39, "band_gap_eV": 0.0, "states_at_fermi_level_per_eV_per_atom": 0.64, "unenhanced_sommerfeld_coefficient_mJ_per_K2_per_mol_of_atoms": 1.52, "density_g_per_cm3": 7.25, "volume_Å3_per_atom": 17.7, "magnetic_order": "antiferromagnetic", "kind_of_order_is_decided_in_this_method": true, "net_moment_μB_per_formula_unit": 0.0, "dimensions_of_bonding": 3, "is_polar": true, "nearest_neighbours_Å": {"Co–Ga": 2.48, "Ga–Ga": 2.52, "Rh–Ga": 2.57, "Y–Rh": 2.84, "Y–Co": 2.9}, "neighbours": {"Y1": "3 Co (1 at 2.90 and 2 at 3.01 Å), 10 Ga (4 at 2.98, 2 at 3.12 and 4 at 3.29 Å), 2 Rh at 3.58 Å and 2 Y at 3.67 Å", "Y2": "3 Rh (1 at 2.84 and 2 at 3.05 Å), 10 Ga (4 at 3.03, 2 at 3.14 and 4 at 3.33 Å), 2 Co at 3.60 Å and 2 Y at 3.67 Å", "Co": "6 Ga (2 at 2.48 and 4 at 2.55 Å) and 3 Y (1 at 2.90 and 2 at 3.01 Å)", "Rh": "6 Ga (4 at 2.57 and 2 at 2.59 Å) and 3 Y (1 at 2.84 and 2 at 3.05 Å)", "Ga1": "4 Ga (1 at 2.52, 1 at 2.96 and 2 at 3.12 Å), 2 Co at 2.55 Å, 1 Rh at 2.59 Å and 5 Y (2 at 3.03, 1 at 3.12 and 2 at 3.29 Å)", "Ga2": "1 Co at 2.48 Å, 2 Rh at 2.57 Å, 4 Ga (1 at 2.68, 1 at 2.96 and 2 at 3.12 Å) and 5 Y (2 at 2.98, 1 at 3.14 and 2 at 3.33 Å)"}, "lowest_mixture_of_other_formulas": [{"formula": "Y2Rh3Ga5", "space_group": "Ibam", "share_of_atoms": 0.312, "formation_energy_eV_per_atom": -0.876, "structure_is_from": "OQMD"}, {"formula": "Y3RhGa5", "space_group": "P-62m", "share_of_atoms": 0.281, "formation_energy_eV_per_atom": -0.841, "structure_is_by_analogy": true}, {"formula": "YGa2", "space_group": "P6/mmm", "share_of_atoms": 0.281, "formation_energy_eV_per_atom": -0.773, "structure_is_from": "the Materials Project"}, {"formula": "Co", "share_of_atoms": 0.125}], "energy_above_that_mixture_meV_per_atom": 54}, "run_times": {"relaxation_and_ground_state": ["The learned potential PET-OMat, first guess at the structure, which DFT may not use (8 atoms): 13 s on 4 vCPUs (AMD EPYC).", "r²SCAN single point, 6 runs (8 atoms): from 14 s (240 k-points, light settings) to 30 s (320 k-points, spin-polarised, light settings) on 4 vCPUs (AMD EPYC), summing to 2.4 min.", "r²SCAN single point, 9 runs (spin-polarised): from 17 s (16 atoms, 150 k-points, light settings) to 80 s (16 atoms, 378 k-points) on 16 vCPUs (AMD EPYC), summing to 4.6 min.", "r²SCAN relaxation, 4 runs (spin-polarised): from 33 s (8 atoms, 300 k-points, 6 steps) to 1.7 min (16 atoms, 175 k-points, 6 steps) on 16 vCPUs (AMD EPYC), summing to 3.7 min.", "r²SCAN single point with band energies (16 atoms, 378 k-points, bands at 222 k-points, spin-polarised): 1.9 min on 16 vCPUs (AMD EPYC).", "Together these used 2.9 vCPU-hours."]}}